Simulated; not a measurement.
{"property": "hyperfine couplings of a paramagnetic defect, as ESR and ENDOR would see them", "host": "rock-salt MgO", "formula": "MgO", "defect": "Ga on a site of Mg next to an interstitial H", "symbol": "Ga_Mg–H_i", "charge": 1, "spin_S": "1/2", "method": "Every coupling is calculated by DFT, and not measured, in the plane-wave PAW program VASP 6.6.1 (a patched build), with the tensors as in Szász, Hornos, Marsman and Gali (Phys. Rev. B 88, 075202). Each is under its method's name: the screened hybrid HSE06; DD-PBE0, an unscreened hybrid with a share of 1/ε∞ = 0.333 of exact exchange (with ε∞ from r²SCAN in our DFT code); the meta-GGA r²SCAN; or the GGA PBEsol. With less exact exchange a trapped carrier tends to spread further. The cell has 160 sites, on r²SCAN's lattice from our DFT code, with the Γ point alone, a cutoff of 405 eV and the PAW files Ga_d_GW, H, Mg_pv and O. The starting structure and the spin came from an earlier search over sites, shapes and spins, in r²SCAN and HSE06 in our DFT code. HSE06 relaxed it at that spin, aiming at forces under 0.05 eV/Å. Each method was then made self-consistent at that one structure and spin, from HSE06's orbitals. The contact term includes VASP's perturbative term for the core's polarisation at O, which VASP finds with a GGA's potential in every method. It leaves out the frozen core's polarisation at Ga and Mg. The calculation is scalar-relativistic, with no spin–orbit coupling, and so has no g shift and no orbital term. It has no vibrations either. Nuclear spins, moments and abundances are from EasySpin's table, after Stone (IAEA INDC(NDS)-0658 and 0650).", "lab_check": "For nuclei other than transition-metal guests' own, the method passed its check against 73 measured couplings of 45 centres: HSE06's median error in a coupling's size was 7%, with 65 within 30%. DD-PBE0's was 7%, r²SCAN's 10% and PBEsol's 19%. HSE06's median error in 16 measured quadrupole couplings' sizes was 8%, and 58 of 71 centres had the point group of their source's model. Signs weren't checked, and many of the measured values were read from abstracts or from others' tables. Another 8 measured centres have no finished calculation.", "known_error": "In tests in HSE06 on a few centres, the largest coupling of the atom with the most spin changed by up to 7% in a cell twice as large (5 centres, in SiC, AlN, Si₃N₄ and HfO₂), by up to 3% with a higher cutoff and finer grids (9 centres), and by under 1% when relaxed further (10). In the first two of those tests, weaker couplings changed by up to 11% and 6%. All of those were at the Γ point. For five more centres in smaller cells of InGaZnO₄, In₂O₃ and ZnO, three of them at a mean-value point, the higher cutoff and finer grids changed none by over 4%. In narrower gaps the spin reaches further, and the errors are larger: for Se⁺ in Si, in PBEsol, 512 sites on a mesh changed the nearest Si's coupling by about 20%, and a weaker one by over a factor of two. Each PAW file was tested on a few small radicals or free ions, against all-electron X2C in PySCF in the same functional, with the coupling's operator by our own code. Each isotope below has VASP's error in a for the worst test with s-like spin, and for the worst with pure p or d spin, whose a comes from polarisation alone, where there was such a test. Those errors are percentages of the all-electron HSE06 value, and a positive one lies on the side away from zero. With p or d spin, much of r²SCAN's and PBEsol's difference from HSE06 in a is this error in the core's treatment, so b and the atoms' spins compare the functionals more fairly. The field gradients weren't tested in that way. Quadrupole couplings of B, Zn, Ga, Ge and In may be somewhat off. Searching 61 defects again, with three times the random moves, found a lower state at 7 of their 183 stable charges (4%).", "definitions": "Couplings are for H = S·A·I, with the state's whole spin S, and include the sign of the isotope's magnetic moment. The isotropic part a is the contact term. The axial part b is half of the dipolar principal value of largest size, so an axial tensor has a + 2b along its axis and a − b across it. At g = 2, 28.0 MHz splits a line by 1 mT. Vzz is the electric field gradient's principal value of largest size, and η is |Vxx − Vyy|/|Vzz|. In the methods other than HSE06, b and Vzz are from the principal values whose axes lie nearest to HSE06's. An atom's spin is the net spin, in electrons, of all the space that is nearer to it than to any other atom, so a vacancy's is shared among its neighbours. The parts by angular momentum are those within its PAW sphere, which misses much of a diffuse orbital and can take in some of a neighbour's. Places are in Å from the defect's middle. They and the axes are in the Cartesian frame of the primitive cell below. A small v is a vacancy.", "notes": ["In the search this charge was never the lowest, at any Fermi level in the gap, so it would be seen only out of equilibrium, as after light or irradiation."], "structure_in_HSE06": {"in_words": "One Ga lies 0.30 Å from a 6-fold site of Mg, with 1 H at 1.70 Å and 5 O at 1.85 to 2.12 Å. One H lies between the sites, with 1 O at 1.03 Å. Those two atoms are 1.70 Å apart.", "atoms_as_element_x_y_z_spin": ["Ga 0.00 -0.85 0.00 0.20", "H 0.00 0.85 0.00 0.26", "O 0.00 1.88 0.00 0.16", "O 0.00 -2.70 0.00 0.00", "O 0.00 -0.60 2.11 0.08", "O 2.11 -0.60 0.00 0.08", "O -2.11 -0.60 0.00 0.08", "O 0.00 -0.60 -2.11 0.08", "Mg 0.00 1.60 -2.16 0.00", "Mg 2.16 1.60 0.00 0.00", "Mg -2.16 1.60 0.00 0.00", "Mg 0.00 1.60 2.16 0.00", "Mg 0.00 -2.71 2.17 0.00", "Mg 2.17 -2.71 0.00 0.00", "Mg 0.00 -2.71 -2.17 0.00", "Mg -2.17 -2.71 0.00 0.00"]}, "spin_on_all_atoms_by_element": {"HSE06": {"Ga": 0.2, "H": 0.26, "Mg": 0.04, "O": 0.5}, "DD-PBE0": {"Ga": 0.21, "H": 0.27, "Mg": 0.03, "O": 0.49}, "r²SCAN": {"Ga": 0.2, "H": 0.26, "Mg": 0.04, "O": 0.5}, "PBEsol": {"Ga": 0.19, "H": 0.23, "Mg": 0.06, "O": 0.52}}, "isotopes": {"⁶⁹Ga": {"I": "3/2", "γ/2π_MHz/T": 10.248, "Q_barn": 0.171, "natural_abundance_percent": 60.108, "tests_on_radicals": {"with s-like spin": {"all_electron_a_in_HSE06_MHz": 1783, "VASP's_error_percent": {"HSE06": -1, "r²SCAN": -3, "PBEsol": 0}}, "with pure p spin": {"all_electron_a_in_HSE06_MHz": -310, "VASP's_error_percent": {"HSE06": 22, "r²SCAN": 31, "PBEsol": 5}}, "VASP's_error_in_b_in_HSE06_percent": -2}}, "¹H": {"I": "1/2", "γ/2π_MHz/T": 42.577, "natural_abundance_percent": 99.9885, "tests_on_radicals": {"with s-like spin": {"all_electron_a_in_HSE06_MHz": 1440, "VASP's_error_percent": {"HSE06": 0, "r²SCAN": 1, "PBEsol": 0}}}}, "¹⁷O": {"I": "5/2", "γ/2π_MHz/T": -5.774, "Q_barn": -0.0256, "natural_abundance_percent": 0.038, "tests_on_radicals": {"with s-like spin": {"all_electron_a_in_HSE06_MHz": -275, "VASP's_error_percent": {"HSE06": 3, "r²SCAN": 15, "PBEsol": 6}}, "with pure p spin": {"all_electron_a_in_HSE06_MHz": -58.8, "VASP's_error_percent": {"HSE06": 5, "r²SCAN": 69, "PBEsol": 19}}, "VASP's_error_in_b_in_HSE06_percent": 2}}, "²⁵Mg": {"I": "5/2", "γ/2π_MHz/T": -2.608, "Q_barn": 0.199, "natural_abundance_percent": 10.0, "tests_on_radicals": {"with s-like spin": {"all_electron_a_in_HSE06_MHz": -177, "VASP's_error_percent": {"HSE06": 0, "r²SCAN": -6, "PBEsol": 0}}, "VASP's_error_in_b_in_HSE06_percent": 1}}}, "about_the_shells": "No symmetry was imposed on the runs. The approximate point group has those of the crystal's operations that keep the nearby atoms within 0.07 Å (0.2 Å in a flexible network, if its bonds match), and the main spins and their couplings within 15%, in HSE06 or on a mesh if one was run. Spins and tensors are averaged over it, since the supercell and its k-point often have less symmetry than the defect. Where they split like nuclei by more than that, the group found is too low. A shell is the nuclei of one element that lie about as far from the defect's middle and whose principal values match within about 5% of the largest, by symmetry or by chance. Its values are their mean, and its place, neighbours and axis are those of one of them. Only the defect's own atoms, those with the most spin and the most strongly coupled are given, and none that lies nearly as close to the defect's image in the next cell. The values are for one frozen structure, whose spin can be gathered on fewer atoms than ESR finds. A real centre that hops or tunnels between like distortions shows their average, and one on another of the host's sites may differ.", "approximate_point_group": "C4v", "shells": [{"nucleus": "⁶⁹Ga", "count": 1, "role": "the defect's own", "place_Å": "0.00 -0.85 0.00", "from_the_nearest_atom_with_the_most_spin_Å": 1.7, "neighbours": "1 H at 1.70 Å and 5 O at 1.85 to 2.12 Å", "spin_on_each_atom": {"HSE06": 0.204, "DD-PBE0": 0.206, "r²SCAN": 0.204, "PBEsol": 0.193}, "spin_in_its_sphere_in_HSE06": {"s": 0.206, "p": 0.098, "d": 0.012}, "isotropic_a_MHz": {"HSE06": 4155, "DD-PBE0": 4188, "r²SCAN": 4169, "PBEsol": 3968}, "axial_b_MHz": {"HSE06": 68.6, "DD-PBE0": 72.5, "r²SCAN": 67.3, "PBEsol": 54.7}, "principal_values_in_HSE06_MHz": [4292, 4086, 4086], "axis_of_b_in_HSE06": "0.00 1.00 0.00", "quadrupole_coupling_eQVzz/h_MHz": {"HSE06": -50.4, "DD-PBE0": -52.7, "r²SCAN": -48.9, "PBEsol": -42.8}, "η_in_HSE06": 0.0}, {"nucleus": "¹H", "count": 1, "role": "the defect's own and the one with the most spin in HSE06", "place_Å": "0.00 0.85 0.00", "neighbours": "1 O at 1.03 Å and 1 Ga at 1.70 Å", "spin_on_each_atom": {"HSE06": 0.263, "DD-PBE0": 0.269, "r²SCAN": 0.256, "PBEsol": 0.231}, "spin_in_its_sphere_in_HSE06": {"s": 0.017, "p": 0.035}, "isotropic_a_MHz": {"HSE06": 53.8, "DD-PBE0": 47.3, "r²SCAN": 71.4, "PBEsol": 68.6}, "axial_b_MHz": {"HSE06": 43.3, "DD-PBE0": 45.2, "r²SCAN": 43.4, "PBEsol": 35.6}, "principal_values_in_HSE06_MHz": [140, 10.5, 10.5], "axis_of_b_in_HSE06": "0.00 1.00 0.00"}, {"nucleus": "¹⁷O", "count": 1, "place_Å": "0.00 1.88 0.00", "from_the_nearest_atom_with_the_most_spin_Å": 1.03, "neighbours": "1 H at 1.03 Å and 5 Mg at 1.93 to 2.18 Å", "spin_on_each_atom": {"HSE06": 0.156, "DD-PBE0": 0.162, "r²SCAN": 0.156, "PBEsol": 0.132}, "spin_in_its_sphere_in_HSE06": {"s": 0.018, "p": 0.133}, "isotropic_a_MHz": {"HSE06": -168, "DD-PBE0": -175, "r²SCAN": -168, "PBEsol": -144}, "core's_part_of_a_in_HSE06_MHz": 21.5, "axial_b_MHz": {"HSE06": -28.5, "DD-PBE0": -29.6, "r²SCAN": -28.2, "PBEsol": -23.9}, "principal_values_in_HSE06_MHz": [-225, -139, -139], "axis_of_b_in_HSE06": "0.00 1.00 0.00", "quadrupole_coupling_eQVzz/h_MHz": {"HSE06": -5.0, "DD-PBE0": -4.99, "r²SCAN": -5.08, "PBEsol": -4.87}, "η_in_HSE06": 0.0}, {"nucleus": "¹⁷O", "count": 4, "place_Å": "2.11 -0.60 0.00", "from_the_nearest_atom_with_the_most_spin_Å": 2.56, "neighbours": "5 Mg at 2.11 to 2.20 Å and 1 Ga at 2.12 Å", "spin_on_each_atom": {"HSE06": 0.076, "DD-PBE0": 0.075, "r²SCAN": 0.078, "PBEsol": 0.081}, "spin_in_its_sphere_in_HSE06": {"s": 0.009, "p": 0.059}, "isotropic_a_MHz": {"HSE06": -78.5, "DD-PBE0": -79.2, "r²SCAN": -81.4, "PBEsol": -78.2}, "core's_part_of_a_in_HSE06_MHz": 8.96, "axial_b_MHz": {"HSE06": -12.3, "DD-PBE0": -12.3, "r²SCAN": -12.5, "PBEsol": -12.2}, "principal_values_in_HSE06_MHz": [-103, -66.3, -66.2], "axis_of_b_in_HSE06": "0.97 -0.22 0.00", "quadrupole_coupling_eQVzz/h_MHz": {"HSE06": -1.84, "DD-PBE0": -1.84, "r²SCAN": -1.86, "PBEsol": -1.87}, "η_in_HSE06": 0.29}, {"nucleus": "²⁵Mg", "count": 1, "place_Å": "0.00 3.82 0.00", "from_the_nearest_atom_with_the_most_spin_Å": 2.97, "neighbours": "6 O at 1.93 to 2.12 Å", "spin_on_each_atom": {"HSE06": 0.012, "DD-PBE0": 0.013, "r²SCAN": 0.012, "PBEsol": 0.012}, "spin_in_its_sphere_in_HSE06": {"s": 0.004, "p": 0.004, "d": 0.002}, "isotropic_a_MHz": {"HSE06": -8.77, "DD-PBE0": -8.58, "r²SCAN": -8.47, "PBEsol": -9.17}, "axial_b_MHz": {"HSE06": -0.74, "DD-PBE0": -0.75, "r²SCAN": -0.74, "PBEsol": -0.63}, "principal_values_in_HSE06_MHz": [-10.2, -8.03, -8.03], "axis_of_b_in_HSE06": "0.00 1.00 0.00", "quadrupole_coupling_eQVzz/h_MHz": {"HSE06": -6.78, "DD-PBE0": -6.8, "r²SCAN": -6.96, "PBEsol": -6.1}, "η_in_HSE06": 0.0}, {"nucleus": "¹⁷O", "count": 1, "place_Å": "0.00 -2.70 0.00", "from_the_nearest_atom_with_the_most_spin_Å": 3.55, "neighbours": "1 Ga at 1.85 Å and 5 Mg at 2.11 to 2.17 Å", "spin_on_each_atom": {"HSE06": 0.005, "DD-PBE0": 0.004, "r²SCAN": 0.004, "PBEsol": 0.009}, "spin_in_its_sphere_in_HSE06": {"s": 0.001, "p": 0.004}, "isotropic_a_MHz": {"HSE06": -6.06, "DD-PBE0": -4.67, "r²SCAN": -6.42, "PBEsol": -12.3}, "core's_part_of_a_in_HSE06_MHz": 0.49, "axial_b_MHz": {"HSE06": -1.39, "DD-PBE0": -1.28, "r²SCAN": -1.31, "PBEsol": -1.73}, "principal_values_in_HSE06_MHz": [-8.83, -4.67, -4.67], "axis_of_b_in_HSE06": "0.00 1.00 0.00", "quadrupole_coupling_eQVzz/h_MHz": {"HSE06": -2.9, "DD-PBE0": -2.91, "r²SCAN": -2.84, "PBEsol": -2.8}, "η_in_HSE06": 0.0}, {"nucleus": "²⁵Mg", "count": 4, "place_Å": "4.23 -0.56 0.00", "from_the_nearest_atom_with_the_most_spin_Å": 4.46, "neighbours": "6 O at 2.08 to 2.12 Å", "spin_on_each_atom": {"HSE06": 0.006, "DD-PBE0": 0.006, "r²SCAN": 0.007, "PBEsol": 0.008}, "spin_in_its_sphere_in_HSE06": {"s": 0.001, "p": 0.001, "d": 0.001}, "isotropic_a_MHz": {"HSE06": -3.3, "DD-PBE0": -2.99, "r²SCAN": -3.48, "PBEsol": -4.67}, "axial_b_MHz": {"HSE06": -0.27, "DD-PBE0": -0.26, "r²SCAN": -0.3, "PBEsol": -0.28}, "principal_values_in_HSE06_MHz": [-3.85, -3.04, -3.03], "axis_of_b_in_HSE06": "1.00 0.04 0.00", "quadrupole_coupling_eQVzz/h_MHz": {"HSE06": -1.07, "DD-PBE0": -1.06, "r²SCAN": -1.09, "PBEsol": -1.09}, "η_in_HSE06": 0.7}, {"nucleus": "²⁵Mg", "count": 4, "place_Å": "0.00 1.60 2.16", "from_the_nearest_atom_with_the_most_spin_Å": 2.28, "neighbours": "6 O at 2.04 to 2.20 Å and 1 H at 2.28 Å", "spin_on_each_atom": {"HSE06": -0.001, "DD-PBE0": -0.001, "r²SCAN": -0.002, "PBEsol": 0.0}, "isotropic_a_MHz": {"HSE06": 0.53, "DD-PBE0": 0.59, "r²SCAN": 0.56, "PBEsol": 0.13}, "axial_b_MHz": {"HSE06": -0.15, "DD-PBE0": -0.15, "r²SCAN": -0.13, "PBEsol": -0.14}, "principal_values_in_HSE06_MHz": [0.72, 0.64, 0.22], "axis_of_b_in_HSE06": "0.00 0.51 0.86", "quadrupole_coupling_eQVzz/h_MHz": {"HSE06": -4.09, "DD-PBE0": -4.08, "r²SCAN": -4.22, "PBEsol": -3.9}, "η_in_HSE06": 0.84}], "agreement_between_methods": {"about": "Each is against HSE06. The overlap is 1 − Σ|s − s′|/Σ(|s| + |s′|) over all atoms, and is 1 where their spins are the same. The counts and the mean are over the shells above that have a principal value of 5 MHz or more in HSE06, and the mean is of the changes' sizes, in the principal value whose axis lies nearest to that of HSE06's largest.", "DD-PBE0": {"overlap_of_the_atoms'_spins": 0.99, "shells_with_the_same_sign_of_a": "6 of 6", "same_strongest_shell": true, "mean_change_in_the_largest_principal_value_percent": 5}, "r²SCAN": {"overlap_of_the_atoms'_spins": 0.99, "shells_with_the_same_sign_of_a": "6 of 6", "same_strongest_shell": true, "mean_change_in_the_largest_principal_value_percent": 4}, "PBEsol": {"overlap_of_the_atoms'_spins": 0.93, "shells_with_the_same_sign_of_a": "6 of 6", "same_strongest_shell": true, "mean_change_in_the_largest_principal_value_percent": 17}}, "host_crystal": {"space_group": "Fm-3m", "primitive_cell_Å": ["2.1019 -2.1019 0.0000", "-2.1019 0.0000 -2.1019", "2.1019 2.1019 0.0000"], "supercell_matrix": [[1, 4, 5], [-1, -2, 3], [3, -2, -1]], "nearest_image_Å": 12.6}, "run_times": ["a rough start in PBEsol or PBEsol+U, an HSE06 relaxation, and the couplings in HSE06 and then in the three other methods, in VASP (161 atoms): 5,288 s on 16 vCPUs (AMD EPYC)."]}